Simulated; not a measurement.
{"formula": "V4CP2N", "space_group": "P-3m1", "property": "optical response and colour of a metal", "method": {"name": "r²SCAN", "program": "dft", "known_error": "In our tests on 21 metals, its reflectance near 633 nm missed the measured one by 4 percentage points in the median, but by 19 to 28 in copper, TiN and AuAl₂, and in an earlier test by 38 in VN."}, "notes": ["The spectrum is that of independent particles, without local fields or spin–orbit coupling. The free electrons' damping isn't calculated, but taken as 0.1 eV. The transitions between bands are smeared by 0.1 eV, and their lifetimes, which would smooth peaks and dips, are left out.", "A reflectance is a flat surface's at normal incidence, and the colour is that of its mirror reflection in daylight. They and ε are means over polarisations. The film is free-standing and has that mean ε, and the sunlight is AM1.5G. The sphere is far smaller than the wavelength, and a value for a range is a mean over photon energy.", "The lowest plasmon is taken as the first energy at which ε₁ rises through zero with an ε₂ under 2, or under 5 if that zero is sharp. The strongest peak of energy loss can lie far higher. Over 8 eV ε₁ often grazes zero, so the plasmon can be many eV wide, and another zero could have counted. Its energy hasn't been tested against measurement."], "structure": {"cell": {"a": 3.06, "c": 10.815}, "sites": [["V", "2d", "1/3", "2/3", 0.0981], ["V", "2d", "1/3", "2/3", 0.4055], ["C", "1a", 0, 0, 0], ["P", "2d", "1/3", "2/3", 0.7488], ["N", "1b", 0, 0, 0.5]], "relaxed_in": "r²SCAN", "starting_structure": "a calculated one from the Open Quantum Materials Database"}, "values": {"unscreened_plasma_energy_of_free_electrons_eV": 4.18, "polarisation_of_plasmon_and_onset": "none, as they are those of the mean ε", "lowest_plasmon_eV": 21.85, "interband_onset_eV": null, "reflectance_percent": {"450 nm": 50, "550 nm": 55, "633 nm": 53, "650 nm": 54}, "permittivity_at_633_nm": {"ε1": 2.2, "ε2": 22}, "interband_ε2": {"0.5 eV": 81, "0.75 eV": 57, "1 eV": 39, "1.25 eV": 28, "1.5 eV": 24, "2 eV": 22, "3 eV": 16, "5 eV": 11}, "colour_CIELAB": {"L*": 78, "a*": -1, "b*": 3, "C*": 3}, "sunlight_absorbed_by_an_opaque_piece_percent": 41, "daylight_through_a_10_nm_film_percent": 21, "width_of_hyperbolic_range_eV": 0.0, "absorption_of_a_small_sphere_in_water_um2_per_um3": {"400 to 700 nm": 13, "700 to 1350 nm": 5.3}, "mean_interband_ε2_from_800_to_2500_nm": 43}, "ground_state": {"method": "r²SCAN", "program": "dft", "energy_above_hull_meV_per_atom": 78, "magnetic_order": "none"}, "notes_on_the_results": {"notes": ["The mean ε₁ first rises through zero at 1.66 eV, but with an ε₂ of 23 that is too damped to count as a plasmon. The lowest zero that is sharp, or has little loss, is the plasmon at 21.85 eV.", "The mean ε₂ of the transitions between bands is already over 1 at 0.3 eV, the lowest energy that is looked at, so no onset is given. A clear window, in which it stays under 1 just above the plasmon, is looked for only where the plasmon lies under 5 eV.", "At 633 nm, by axis, ε is 4.5 + 19i across c and −2.4 + 27i along c. Depending on the polarisation, it reflects 50% across c and 60% along c, a contrast of 10 points.", "The absorption of a small sphere of it in water has no strong, clear peak between 0.5 and 5 eV, but rises to 45 μm² per μm³ by 5 eV. The sphere's plasmon needs ε₁ near −3.5 and a small ε₂.", "From 1.41 eV to 3.79 eV, ε₁ is negative for one polarisation and positive for another, and that is the widest of several such stretches. But to count as hyperbolic it has to be larger in size than ε₂ in both, and no such range is 0.05 eV wide. Within that stretch it comes nearest at 2.84 eV, where ε is 5.4 + 16i across c and −6.3 + 15i along c."]}, "run_times": {"this_property": ["r²SCAN single point with independent-particle optics (8 atoms, 784 k-points, 88 bands, k·p interpolation between the k-points): 50 s on 4 vCPUs (AMD EPYC)."]}}